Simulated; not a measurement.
{"formula": "BaO2", "space_group": "Pnma", "property": "spin–orbit splittings at the band edges", "method": {"name": "r²SCAN with spin–orbit coupling", "program": "dft", "known_error": "In our tests on 11 semiconductors with no atom heavier than tellurium, r²SCAN's split-off energies were typically 5% under the measured ones (in Carrier and Wei, arXiv:cond-mat/0403409), while its gaps are usually too narrow, and its spin splittings have had only one test against measurement (Sakano et al., arXiv:1205.3005)."}, "notes": ["The bands, and so the gap, were made self-consistent with spin–orbit coupling, with no atom moved.", "The crystal has an inversion, which with time reversal keeps every level twofold, so no band's spins are split.", "Coordinates of k are in the reciprocal axes of the conventional cell.", "The remaining notes are on the crystal's structure and ground state.", "The gap in r²SCAN is typically 20 to 30% too narrow, by our tests."], "structure": {"cell": {"a": 8.6, "b": 5.367, "c": 4.332}, "sites": [["Ba", "4c", 0.1238, 0.25, 0.1607], ["O", "4c", 0.3124, 0.25, 0.6013], ["O", "4c", 0.4293, 0.25, 0.8481]], "relaxed_in": "r²SCAN", "starting_structure": "a guess, made by putting other elements into another crystal's structure, and relaxing or resizing it with learned potentials"}, "values": {"r²SCAN_gap_without_the_coupling_eV": 4.02, "r²SCAN_gap_with_the_coupling_eV": 4.02, "valence_top_at": "near k = (0, 0.25, 0.5)", "conduction_bottom_at": "zone-boundary point k = (0.5, 0, 0.5)", "valence_spin_splitting_meV": 0, "valence_spin_splitting_coefficient_α_eV_Å": 0, "conduction_spin_splitting_meV": 0, "conduction_spin_splitting_coefficient_α_eV_Å": 0}, "ground_state": {"method": "r²SCAN", "program": "dft", "energy_above_hull_meV_per_atom": 23, "magnetic_order": "none"}, "notes_on_the_results": {"notes": ["Without the coupling, neither edge is a threefold level that lies clear of the other bands, so no split-off energy is given.", "The remaining notes are on the crystal's structure and ground state.", "The crystal lies 23 meV per atom above another structure of this formula, a measured one (COD 9013413) in space group I4/mmm."]}, "run_times": {"this_property": ["r²SCAN+SOC single point with band energies (12 atoms, 48 k-points, with a search for the band edges over many further k-points): 11 s on 16 vCPUs (AMD EPYC)."]}}